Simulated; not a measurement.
{"formula": "ThTaN3", "space_group": "Pm-3m", "property": "band gap", "method": {"name": "HSE06, without phonons or spin–orbit coupling, but for the values that name the coupling", "program": "dft"}, "notes": ["The change that spin–orbit coupling makes to the gap is from HSE06 made self-consistent with it.", "In our tests on 16 gaps under 4 eV, HSE06 with the coupling was 0.2 eV narrower than measured on average, and it can be 1 eV narrower in an ionic crystal.", "The remaining notes are on the crystal's structure and ground state.", "A real form can lie above another if it is made at high pressure or temperature. DFT can also misrank two forms, as r²SCAN puts rutile above anatase, and hcp Co above bcc.", "The ground state's two gaps alone don't show whether spin–orbit coupling has inverted the bands."], "caution": "The crystal's structure or ground state is in some doubt; see the notes after the results.", "structure": {"cell": {"a": 4.044}, "sites": [["Th", "1a", 0, 0, 0], ["Ta", "1b", 0.5, 0.5, 0.5], ["N", "3c", 0, 0.5, 0.5]], "relaxed_in": "r²SCAN", "starting_structure": "a calculated one from the Materials Project"}, "values": {"band_gap_eV": 0.9, "gap_type": "direct", "valence_top_at": "Γ", "conduction_bottom_at": "Γ", "least_direct_gap_eV": 0.9, "band_gap_with_spin_orbit_eV": 0.6, "least_direct_gap_with_spin_orbit_eV": 0.6}, "ground_state": {"method": "r²SCAN", "program": "dft", "energy_above_hull_meV_per_atom": 227, "band_gap_eV": 0.4, "band_gap_with_spin_orbit_eV": 0.13, "magnetic_order": "none"}, "notes_on_the_results": {"notes": ["The remaining notes are on the crystal's structure and ground state.", "The crystal lies 227 meV per atom above another structure of this formula, one from the Materials Project in space group Pnma."], "on_the_method": {"known_error": "In our tests on 27 semiconductors to which it gave under 1 eV, HSE06 missed the measured gap by 0.2 eV on average."}}, "run_times": {"this_property": ["HSE06 single point (5 atoms, 256 k-points): 8 s on 16 vCPUs (AMD EPYC).", "HSE06 single point (5 atoms, 256 k-points): 12 s on 16 vCPUs (AMD EPYC).", "HSE06+SOC single point (5 atoms, 256 k-points): 44 s on 16 vCPUs (AMD EPYC).", "HSE06+SOC single point with band energies (5 atoms, 256 k-points, bands at 2 k-points): 62 s on 16 vCPUs (AMD EPYC).", "Together these used 34 vCPU-minutes."]}}